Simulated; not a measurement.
{"material": "amorphous Ga₄₃In₂₆Zn₁₈Sn₁₃ oxide", "family": "amorphous oxide semiconductors", "design": {"base": "Ga", "second": "In", "second_percent": 26, "third": "Sn", "third_percent": 13, "fourth": "Zn", "fourth_percent": 18}, "nominal_atomic_percent": {"Ga": 17.37, "In": 10.51, "O": 59.6, "Sn": 5.25, "Zn": 7.27}, "method": "One cell of this glass, which learned potentials quenched from the melt and DFT then relaxed. One cell's values scatter about the glass's. Springs kept the hot anions from pairing. So fast a quench leaves more disorder than a real glass has, and the composition may really crystallise or unmix. VASP then calculated the cells in r²SCAN+rVV10 at one k-point, without spin. A cell counts as relaxed if no force is over 0.15 eV/Å. A learned potential proposes how the ions follow a strain or a field, and directions in which it slides are pinned. That can leave one cell's modulus a fifth too high. The moduli are Voigt's averages, an upper bound. Neighbours are counted within 1.32 times the cation's usual distance to its three nearest anions, and their means are over the cations. The mean bond length averages each kind of bond's median. The formation energy is from the elements' crystals and molecules, whose runs had their own cutoff and k-meshes, with no correction. The electrons' responses are plain r²SCAN's. The spectrum is of independent electrons on a finer mesh, with the empty bands raised by HSE06's shift. Tauc's line is fitted where α is 30,000 to 200,000 per cm, and no gap is given where it ends well below the cells' lowest transitions. The index is at 633 nm, from ε∞ in a finite field, with that spectrum's dispersion.", "check_against_measurements": {"summary": "Against measurements on dense films and bulk glasses of oxides and oxynitrides, this method's mean error, and its root-mean-square error in a change, were: density 1% low and 5% (45 cases); Young's modulus 18% low and 21% (29 cases); index 1% high and 3% (34 cases); dielectric constant κ 3% low and 37% (76 cases); Tauc gap 13% low and 23% (31 cases, and 1 with no value). Over amorphous materials of all sorts, they were 1% high and 2% for 50 bond lengths, and 1% high and 13% for 53 coordination numbers. No formation energy or thermal conductivity was compared.", "properties": {"density": {"bar": "met", "least_change_taken_as_resolved": "12%"}, "Young's modulus": {"bar": "missed, with an error in a change of 21% (23% among films), against a bar of 11% and 64% for predicting no change", "least_change_taken_as_resolved": "26%"}, "refractive index": {"bar": "missed, with an error in a change of 4.1% among films, against a bar of 3.5% and 19% for predicting no change", "least_change_taken_as_resolved": "7%"}, "dielectric constant κ": {"bar": "missed, with an error in a change of 37% (45% among films), against a bar of 15% and 90% for predicting no change", "least_change_taken_as_resolved": "57%"}, "mean bond length": {"bar": "missed, with an error in a change of 2.7% among films, against a bar of 2% and 22% for predicting no change", "least_change_taken_as_resolved": "4%"}, "mean coordination number": {"bar": "missed, with an error in a change of 13% (15% among films), against a bar of 10% and 69% for predicting no change", "least_change_taken_as_resolved": "17%"}}}, "atoms_in_the_cell": {"Ga": 17, "In": 11, "O": 59, "Sn": 5, "Zn": 7}, "density_g_per_cm3": 5.781, "youngs_modulus_gpa": 104.984, "mean_coordination": 4.825, "mean_bond_length_angstrom": 2.009, "formation_energy_ev_per_atom": -1.831, "bulk_modulus_gpa": 104.266, "shear_modulus_gpa": 39.403, "failures": [], "structure_from_the_learned_potential": {"cubic_cell_side_angstrom": 10.858, "positions_angstrom": {"Ga": [[9.749, 5.185, 3.025], [7.217, 2.378, 0.246], [7.489, 6.552, 6.182], [7.489, 1.611, 5.406], [1.584, 1.66, 2.835], [0.986, 3.326, 8.257], [1.707, 4.673, 4.425], [4.023, 2.922, 9.156], [7.2, 5.545, 0.972], [2.853, 6.68, 2.136], [3.509, 9.768, 2.922], [6.397, 0.281, 8.413], [10.337, 3.03, 0.684], [9.752, 3.737, 6.23], [3.406, 5.25, 7.387], [4.611, 3.702, 1.372], [1.135, 1.035, 5.819]], "In": [[0.966, 0.028, 0.43], [1.535, 5.02, 0.061], [9.911, 10.447, 3.295], [4.21, 0.646, 0.25], [8.958, 4.811, 9.162], [10.664, 9.916, 8.405], [0.478, 6.574, 8.189], [2.954, 0.3, 8.033], [4.005, 2.81, 4.918], [10.389, 7.701, 0.557], [7.855, 7.714, 3.311]], "O": [[8.986, 6.724, 7.596], [2.274, 6.314, 3.816], [0.629, 3.287, 10.104], [2.521, 2.337, 8.262], [10.439, 0.483, 9.838], [6.166, 4.12, 0.39], [10.837, 9.541, 1.634], [3.549, 2.759, 0.062], [4.979, 10.691, 3.625], [6.492, 7.029, 1.82], [8.958, 8.879, 10.346], [6.933, 1.846, 3.644], [5.888, 2.71, 5.778], [4.779, 1.143, 8.96], [8.189, 3.788, 7.569], [0.842, 8.366, 9.304], [2.113, 5.129, 8.72], [10.742, 4.667, 4.612], [1.595, 7.078, 0.779], [8.684, 6.236, 4.692], [3.346, 5.141, 1.222], [0.963, 7.111, 6.296], [6.322, 5.277, 5.513], [8.177, 1.022, 1.284], [0.223, 1.617, 1.6], [6.474, 6.921, 7.812], [9.703, 8.827, 4.683], [2.351, 3.113, 3.554], [8.725, 3.467, 10.818], [3.709, 8.28, 1.883], [0.084, 4.429, 1.761], [9.0, 0.51, 5.135], [2.844, 4.336, 5.88], [6.825, 0.241, 6.583], [3.701, 6.991, 6.931], [4.769, 4.268, 8.195], [2.889, 9.259, 4.546], [0.226, 2.402, 6.663], [8.486, 3.21, 5.033], [7.415, 1.193, 9.606], [2.653, 10.415, 10.093], [5.602, 10.091, 0.923], [10.531, 5.982, 10.074], [10.628, 4.614, 7.648], [4.291, 9.785, 7.237], [3.061, 1.144, 5.78], [6.967, 8.205, 5.359], [8.843, 9.399, 7.667], [4.973, 3.882, 3.239], [7.847, 9.796, 3.077], [2.684, 0.359, 1.939], [7.976, 4.636, 2.521], [4.283, 7.744, 9.945], [5.62, 1.85, 1.271], [9.515, 6.884, 2.252], [6.398, 9.314, 8.923], [1.198, 10.542, 7.07], [7.784, 6.256, 10.213], [0.705, 0.669, 4.092]], "Sn": [[7.94, 7.9, 8.934], [6.826, 3.933, 4.049], [6.559, 0.334, 2.386], [4.898, 8.105, 8.097], [8.217, 9.682, 5.805]], "Zn": [[6.37, 4.05, 7.144], [2.557, 7.624, 5.38], [10.298, 7.09, 5.279], [8.669, 10.823, 10.596], [2.513, 8.312, 10.337], [4.276, 10.386, 5.415], [5.358, 8.186, 0.737]]}}, "structure_relaxed_by_dft": {"cubic_cell_side_angstrom": 10.847, "positions_angstrom": {"Ga": [[9.731, 5.185, 3.036], [7.194, 2.389, 0.22], [7.481, 6.542, 6.169], [7.484, 1.613, 5.408], [1.574, 1.664, 2.83], [0.972, 3.301, 8.259], [1.71, 4.676, 4.423], [4.018, 2.929, 9.166], [7.205, 5.535, 0.956], [2.843, 6.687, 2.141], [3.5, 9.772, 2.92], [6.383, 0.269, 8.401], [10.299, 3.023, 0.702], [9.759, 3.735, 6.211], [3.407, 5.241, 7.387], [4.599, 3.702, 1.378], [1.143, 1.014, 5.812]], "In": [[0.965, 0.035, 0.42], [1.534, 4.999, 0.074], [9.904, 10.443, 3.281], [4.201, 0.642, 0.25], [8.965, 4.813, 9.144], [10.648, 9.904, 8.396], [0.506, 6.566, 8.197], [2.957, 0.298, 8.022], [4.004, 2.797, 4.917], [10.383, 7.694, 0.549], [7.838, 7.708, 3.293]], "O": [[8.988, 6.73, 7.565], [2.252, 6.33, 3.823], [0.611, 3.268, 10.109], [2.52, 2.329, 8.267], [10.437, 0.5, 9.815], [6.138, 4.13, 0.363], [10.826, 9.528, 1.622], [3.512, 2.759, 0.082], [4.979, 10.7, 3.616], [6.474, 7.013, 1.818], [8.964, 8.883, 10.319], [6.928, 1.843, 3.638], [5.878, 2.693, 5.794], [4.777, 1.146, 8.967], [8.194, 3.788, 7.552], [0.835, 8.361, 9.313], [2.124, 5.122, 8.742], [10.73, 4.662, 4.624], [1.58, 7.062, 0.786], [8.675, 6.221, 4.664], [3.34, 5.14, 1.236], [0.971, 7.085, 6.301], [6.314, 5.262, 5.505], [8.173, 1.041, 1.269], [0.187, 1.597, 1.615], [6.47, 6.92, 7.794], [9.698, 8.811, 4.671], [2.351, 3.114, 3.55], [8.696, 3.505, 10.815], [3.694, 8.293, 1.857], [0.089, 4.416, 1.778], [9.006, 0.513, 5.13], [2.844, 4.321, 5.882], [6.803, 0.221, 6.564], [3.694, 6.991, 6.936], [4.779, 4.273, 8.206], [2.902, 9.265, 4.556], [0.22, 2.379, 6.66], [8.484, 3.209, 5.013], [7.424, 1.211, 9.566], [2.657, 10.395, 10.079], [5.606, 10.086, 0.919], [10.524, 5.973, 10.069], [10.634, 4.618, 7.638], [4.312, 9.779, 7.243], [3.071, 1.136, 5.789], [6.954, 8.2, 5.336], [8.819, 9.402, 7.654], [4.965, 3.87, 3.244], [7.843, 9.793, 3.068], [2.681, 0.375, 1.924], [7.961, 4.62, 2.508], [4.28, 7.719, 9.943], [5.611, 1.855, 1.26], [9.474, 6.868, 2.217], [6.39, 9.299, 8.939], [1.205, 10.507, 7.067], [7.781, 6.265, 10.188], [0.718, 0.639, 4.083]], "Sn": [[7.936, 7.897, 8.917], [6.82, 3.925, 4.042], [6.558, 0.345, 2.374], [4.893, 8.091, 8.101], [8.21, 9.674, 5.787]], "Zn": [[6.367, 4.038, 7.15], [2.551, 7.634, 5.385], [10.286, 7.079, 5.292], [8.665, 10.825, 10.572], [2.514, 8.305, 10.355], [4.316, 10.371, 5.416], [5.362, 8.182, 0.731]]}}, "run_times": ["melt and quench on the learned potential PET-MAD-S 1.6 (with VASP's single points, to correct its pressure), 6 runs (99 to 102 atoms): 1,624 to 3,583 s each on 16 vCPUs (AMD EPYC, Intel Xeon).", "r²SCAN+rVV10 relaxation in VASP, 6 runs (99 to 102 atoms): 3,644 to 14,651 s each on 16 vCPUs (AMD EPYC, Intel Xeon).", "r²SCAN response to a field in VASP, 4 runs (99 to 102 atoms): 1,524 to 1,929 s each on 16 vCPUs (AMD EPYC, Intel Xeon).", "r²SCAN+rVV10 force constants in VASP, 4 runs (99 to 102 atoms): 1,381 to 2,429 s each on 16 vCPUs (AMD EPYC, Intel Xeon).", "r²SCAN+rVV10 elastic constants in VASP, 6 runs (99 to 102 atoms): 2,518 to 4,448 s each on 16 vCPUs (AMD EPYC, Intel Xeon).", "HSE06 levels in VASP, 4 runs (99 to 102 atoms): 321 to 482 s each on 16 vCPUs (AMD EPYC).", "r²SCAN optical spectrum in VASP, 4 runs (99 to 102 atoms): 1,489 to 2,334 s each on 16 vCPUs (AMD EPYC, Intel Xeon)."]}